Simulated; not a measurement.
{"material": "amorphous Ta₅₉Al₄₁ oxide", "family": "optical oxide films and glasses", "design": {"base": "Ta", "second": "Al", "second_percent": 41, "third": null, "third_percent": 0, "fourth": null, "fourth_percent": 0}, "nominal_atomic_percent": {"Al": 13.27, "O": 67.64, "Ta": 19.09}, "method": "One cell of this glass, which learned potentials quenched from the melt and DFT then relaxed. One cell's values scatter about the glass's. Springs kept the hot anions from pairing. So fast a quench leaves more disorder than a real glass has, and the composition may really crystallise or unmix. VASP then calculated the cells in r²SCAN+rVV10 at one k-point, without spin. A cell counts as relaxed if no force is over 0.15 eV/Å. A learned potential proposes how the ions follow a strain or a field, and directions in which it slides are pinned. That can leave one cell's modulus a fifth too high. The moduli are Voigt's averages, an upper bound. Neighbours are counted within 1.32 times the cation's usual distance to its three nearest anions, and their means are over the cations. The mean bond length averages each kind of bond's median. The formation energy is from the elements' crystals and molecules, whose runs had their own cutoff and k-meshes, with no correction. The electrons' responses are plain r²SCAN's. The spectrum is of independent electrons on a finer mesh, with the empty bands raised by HSE06's shift. Tauc's line is fitted where α is 30,000 to 200,000 per cm, and no gap is given where it ends well below the cells' lowest transitions. The index is at 633 nm, from ε∞ in a finite field, with that spectrum's dispersion.", "check_against_measurements": {"summary": "Against measurements on dense films and bulk glasses of oxides and oxynitrides, this method's mean error, and its root-mean-square error in a change, were: density 1% low and 5% (45 cases); Young's modulus 18% low and 21% (29 cases); index 1% high and 3% (34 cases); dielectric constant κ 3% low and 37% (76 cases); Tauc gap 13% low and 23% (31 cases, and 1 with no value). Over amorphous materials of all sorts, they were 1% high and 2% for 50 bond lengths, and 1% high and 13% for 53 coordination numbers. No formation energy or thermal conductivity was compared.", "properties": {"density": {"bar": "met", "least_change_taken_as_resolved": "12%"}, "Young's modulus": {"bar": "missed, with an error in a change of 21% (23% among films), against a bar of 11% and 64% for predicting no change", "least_change_taken_as_resolved": "26%"}, "refractive index": {"bar": "missed, with an error in a change of 4.1% among films, against a bar of 3.5% and 19% for predicting no change", "least_change_taken_as_resolved": "7%"}, "dielectric constant κ": {"bar": "missed, with an error in a change of 37% (45% among films), against a bar of 15% and 90% for predicting no change", "least_change_taken_as_resolved": "57%"}, "Tauc gap": {"bar": "missed, with an error in a change of 23%, against a bar of 9% and 39% for predicting no change", "least_change_taken_as_resolved": "26%"}, "mean bond length": {"bar": "missed, with an error in a change of 2.7% among films, against a bar of 2% and 22% for predicting no change", "least_change_taken_as_resolved": "4%"}, "mean coordination number": {"bar": "missed, with an error in a change of 13% (15% among films), against a bar of 10% and 69% for predicting no change", "least_change_taken_as_resolved": "17%"}}}, "atoms_in_the_cell": {"Al": 13, "O": 67, "Ta": 19}, "density_g_per_cm3": 6.08, "youngs_modulus_gpa": 82.175, "mean_coordination": 5.25, "mean_bond_length_angstrom": 1.911, "formation_energy_ev_per_atom": -3.063, "bulk_modulus_gpa": 37.192, "shear_modulus_gpa": 36.304, "failures": [], "structure_from_the_learned_potential": {"cubic_cell_side_angstrom": 11.108, "positions_angstrom": {"Al": [[1.546, 10.154, 8.954], [5.262, 3.967, 9.515], [0.687, 10.414, 5.94], [4.846, 6.957, 7.437], [6.951, 2.301, 7.762], [10.206, 10.432, 1.989], [6.751, 11.03, 6.037], [1.73, 9.265, 0.618], [4.479, 2.475, 3.397], [10.015, 9.996, 9.906], [3.225, 6.549, 5.246], [0.547, 0.849, 10.774], [5.067, 4.123, 6.2]], "O": [[5.073, 10.877, 6.564], [7.855, 1.557, 0.568], [1.852, 7.236, 6.178], [0.388, 8.806, 10.284], [11.069, 0.137, 9.106], [0.579, 9.307, 7.358], [1.931, 4.823, 0.497], [7.168, 7.607, 4.268], [2.249, 0.426, 7.921], [7.932, 4.745, 0.663], [10.28, 10.939, 0.335], [4.221, 8.16, 6.262], [6.66, 1.121, 9.021], [0.205, 3.159, 4.094], [4.222, 3.109, 5.041], [3.647, 4.494, 9.785], [5.73, 3.329, 2.54], [6.936, 8.054, 9.606], [5.094, 11.091, 11.055], [10.858, 6.316, 7.766], [4.246, 6.592, 3.757], [4.811, 0.802, 2.922], [10.183, 0.727, 3.001], [7.606, 7.107, 1.401], [0.611, 9.511, 2.031], [11.095, 0.83, 6.354], [4.223, 7.007, 9.074], [6.477, 4.844, 5.405], [2.389, 7.597, 0.707], [9.536, 6.813, 11.094], [8.646, 6.191, 8.941], [8.602, 5.618, 3.616], [5.526, 3.426, 7.805], [2.754, 2.65, 3.085], [6.614, 6.981, 7.073], [1.029, 2.374, 9.812], [5.371, 8.736, 2.561], [0.316, 2.103, 1.045], [6.908, 10.309, 1.538], [3.043, 9.304, 8.522], [7.497, 9.847, 7.16], [7.077, 10.339, 4.405], [4.491, 6.421, 0.877], [7.201, 1.558, 6.258], [6.245, 5.404, 9.834], [10.859, 6.774, 4.716], [10.764, 3.247, 7.695], [1.875, 10.755, 10.735], [9.209, 9.162, 2.725], [8.146, 3.38, 8.494], [9.005, 4.946, 6.288], [4.159, 5.603, 6.52], [8.971, 7.58, 6.375], [3.288, 9.599, 1.68], [5.848, 3.029, 10.885], [8.494, 2.944, 2.655], [11.025, 9.235, 4.903], [2.223, 5.149, 4.65], [9.648, 8.532, 8.812], [10.637, 4.824, 9.845], [10.748, 6.835, 2.133], [8.26, 10.239, 10.025], [10.386, 4.306, 1.467], [1.491, 6.578, 9.642], [1.975, 2.743, 6.483], [2.366, 10.38, 5.467], [2.134, 7.74, 3.408]], "Ta": [[7.78, 6.118, 5.354], [0.555, 3.832, 11.089], [10.294, 2.533, 2.655], [7.347, 9.071, 3.12], [7.485, 6.537, 10.532], [4.94, 10.537, 1.727], [9.489, 4.535, 8.034], [3.56, 9.877, 6.812], [3.216, 6.21, 10.418], [9.133, 5.909, 1.872], [7.93, 8.247, 7.871], [0.336, 8.045, 3.382], [7.016, 3.172, 1.232], [10.769, 7.008, 9.631], [6.981, 0.295, 10.605], [0.899, 1.759, 7.681], [2.062, 3.374, 4.669], [3.818, 7.55, 2.233], [0.086, 7.616, 6.391]]}}, "structure_relaxed_by_dft": {"cubic_cell_side_angstrom": 10.99, "positions_angstrom": {"Al": [[1.818, 10.196, 8.76], [5.188, 3.884, 9.357], [0.745, 10.4, 5.818], [4.677, 6.99, 7.294], [6.848, 2.263, 7.62], [10.145, 10.251, 1.951], [6.849, 10.956, 5.776], [1.697, 9.075, 0.619], [4.335, 2.456, 3.309], [10.047, 9.841, 9.721], [3.064, 6.58, 5.106], [0.592, 0.814, 10.676], [4.906, 4.12, 6.122]], "O": [[5.129, 10.818, 6.138], [7.75, 1.458, 0.432], [1.728, 7.066, 6.247], [0.285, 8.595, 10.384], [0.102, 0.136, 8.983], [0.893, 9.334, 7.273], [1.971, 4.723, 0.606], [7.083, 7.552, 4.292], [2.385, 0.58, 7.719], [7.764, 4.701, 0.719], [10.167, 10.792, 0.296], [4.042, 8.122, 6.02], [6.606, 1.007, 8.827], [0.085, 3.096, 4.149], [4.082, 3.084, 4.961], [3.562, 4.397, 9.641], [5.57, 3.351, 2.468], [6.744, 8.039, 9.635], [5.078, 10.94, 10.845], [10.692, 6.136, 7.757], [4.219, 6.386, 3.671], [4.791, 0.82, 2.794], [10.076, 0.613, 3.019], [7.466, 7.067, 1.563], [0.685, 9.392, 2.071], [0.054, 0.923, 6.261], [4.067, 6.978, 8.942], [6.358, 4.827, 5.426], [2.341, 7.401, 0.8], [9.328, 6.776, 0.1], [8.476, 6.206, 8.954], [8.517, 5.537, 3.654], [5.369, 3.317, 7.662], [2.606, 2.599, 3.022], [6.467, 7.059, 7.081], [1.101, 2.347, 9.77], [5.305, 8.668, 2.625], [0.306, 2.02, 1.084], [6.883, 10.018, 1.339], [3.367, 9.417, 8.349], [7.455, 9.773, 6.978], [7.18, 10.268, 4.166], [4.602, 6.443, 0.781], [7.272, 1.587, 6.123], [6.105, 5.349, 9.706], [10.653, 6.762, 4.801], [10.451, 3.07, 7.83], [1.911, 10.558, 10.589], [9.24, 8.911, 2.673], [7.86, 3.421, 8.505], [8.882, 4.837, 6.282], [4.015, 5.605, 6.412], [8.817, 7.468, 6.422], [3.278, 9.453, 1.593], [5.744, 2.942, 10.718], [8.303, 2.77, 2.626], [10.865, 9.173, 4.949], [2.085, 5.157, 4.47], [9.797, 8.41, 8.504], [10.453, 4.751, 9.872], [10.729, 6.65, 2.209], [8.279, 9.974, 9.606], [10.234, 4.185, 1.528], [1.442, 6.443, 9.6], [1.888, 3.016, 6.525], [2.373, 10.466, 5.209], [2.178, 7.693, 3.596]], "Ta": [[7.686, 6.078, 5.381], [0.58, 3.757, 0.069], [10.122, 2.428, 2.69], [7.341, 8.855, 2.987], [7.258, 6.487, 10.539], [4.914, 10.393, 1.643], [9.289, 4.49, 8.05], [3.591, 9.934, 6.545], [3.204, 6.102, 10.321], [9.054, 5.82, 1.914], [7.816, 8.272, 7.92], [0.328, 7.942, 3.451], [6.878, 3.079, 1.202], [10.61, 6.865, 9.615], [6.968, 0.134, 10.379], [0.919, 1.847, 7.622], [1.965, 3.392, 4.618], [3.825, 7.432, 2.224], [0.021, 7.612, 6.505]]}}, "run_times": ["melt and quench on the learned potential PET-MAD-S 1.6 (with VASP's single points, to correct its pressure), 6 runs (98 to 99 atoms): 3,895 to 5,531 s each on 4 vCPUs (Intel Xeon).", "r²SCAN+rVV10 relaxation in VASP, 6 runs (98 to 99 atoms): 377 to 1,329 s each on 16 vCPUs (AMD EPYC, Intel Xeon).", "r²SCAN response to a field in VASP, 4 runs (99 atoms): 1,752 to 2,695 s each on 16 vCPUs (AMD EPYC).", "r²SCAN+rVV10 force constants in VASP, 4 runs (99 atoms): 688 to 1,130 s each on 16 vCPUs (AMD EPYC).", "r²SCAN+rVV10 elastic constants in VASP, 6 runs (98 to 99 atoms): 780 to 1,832 s each on 16 vCPUs (AMD EPYC, Intel Xeon).", "HSE06 levels in VASP, 4 runs (99 atoms): 171 to 232 s each on 16 vCPUs (AMD EPYC, Intel Xeon).", "r²SCAN optical spectrum in VASP, 4 runs (99 atoms): 556 to 743 s each on 16 vCPUs (AMD EPYC, Intel Xeon).", "r²SCAN response to a field in VASP (again, by damped steps, as the Born charges had missed their sum rule) (99 atoms): 4,012 s on 16 vCPUs (AMD EPYC)."]}